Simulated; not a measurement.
{"formula": "Fe3IrPt4", "space_group": "Pmma", "property": "electric field gradients and quadrupole couplings", "method": {"name": "r²SCAN", "program": "dft", "known_error": "These runs use the DFT code's usual PAW data, as the ground state did."}, "notes": ["The gradients are for atoms at rest. Vzz is the tensor's principal value of largest size. A coupling is the size of eQVzz/h, for the isotope's tabulated quadrupole moment Q (Stone, IAEA, INDC(NDS)-0833, 2021). A site's number counts its element's sites in the structure's order.", "Spin–orbit coupling is left out, which can move the gradients at and beside Ir and Pt. In our tests it moved some heavy elements' by next to nothing, and Bi's in Bi₂Se₃ by over half.", "The gradients are those of the magnetic state, whose order, uneven filling of the orbitals or slight distortion can give a site a gradient or an asymmetry that the structure's symmetry forbids. Where it makes a site's atoms differ, the largest is given. An NQR line leaves out the hyperfine field of that order, which would split it.", "The remaining notes are on the crystal's structure and ground state.", "r²SCAN puts the magnetic metals Cr, Fe and Co too low in energy beside many of their compounds, so one that has been made can seem unstable, most of all where that element is among its competing phases.", "r²SCAN can give a metal moments that are too large, or that the real one lacks, and can choose the wrong order."], "caution": "Some of these results are doubtful; see the notes after them.", "values": {"sites": {"Fe1": {"Vzz_1e21_V_per_m2": -2.83, "asymmetry": 0.01}, "Fe2": {"Vzz_1e21_V_per_m2": -2.63, "asymmetry": 0.62}, "Fe3": {"Vzz_1e21_V_per_m2": -2.12, "asymmetry": 0.03}, "Ir": {"Vzz_1e21_V_per_m2": -4.98, "asymmetry": 0.98, "isotope": "191Ir", "quadrupole_coupling_size_MHz": 98.2, "highest_NQR_line_MHz": 56.4}, "Pt1": {"Vzz_1e21_V_per_m2": 2.78, "asymmetry": 0.34}, "Pt2": {"Vzz_1e21_V_per_m2": 1.92, "asymmetry": 0.47}}}, "structure": {"cell": {"a": 8.869, "b": 5.41, "c": 4.718}, "sites": [["Fe", "2a", 0, 0, 0], ["Fe", "2e", 0.25, 0, 0.3293], ["Fe", "2f", 0.25, 0.5, 0.3224], ["Ir", "2b", 0, 0.5, 0], ["Pt", "4h", 0, 0.2487, 0.5], ["Pt", "4k", 0.25, 0.2517, 0.8373]], "relaxed_in": "r²SCAN", "starting_structure": "a calculated one from the Alexandria database"}, "ground_state": {"method": "r²SCAN", "program": "dft", "energy_above_hull_meV_per_atom": 45, "magnetic_order": "ferromagnetic"}, "notes_on_the_results": {"notes": ["By Löwdin's projections in the DFT code, Ir's d orbitals hold 8.03 electrons, and dxy + dx²−y² − (dxz + dyz)/2 − dz² is +0.05, with z along the axis of Vzz. These counts move charge from anions to cations, so they compare only between sites with like neighbours, and to about 0.03 electron. A positive imbalance makes Vzz more positive, but uneven p orbitals, which aren't counted, often outweigh it.", "The gradient at Pt1 and Pt2 is what is left of large parts that cancel.", "The gradient at Ir is less sure than the known error says.", "At Fe1, Fe2, Fe3, Pt1 and Pt2, a coarser mesh of k-points may change the gradient by up to a quarter, or by 0.04 × 10²¹ V/m² where it is small.", "We haven't compared a gradient at Pt1 and Pt2 with measurement, so the known error doesn't cover it.", "Where the asymmetry is near 1, Vzz's sign and axis say little."]}, "run_times": {"this_property": ["r²SCAN single point with electric field gradients (16 atoms, 840 k-points, spin-polarised): 2.1 min on 16 vCPUs (Intel Xeon).", "r²SCAN single point with electric field gradients on a coarser k-mesh as a check (16 atoms, 392 k-points, spin-polarised): 1.7 min on 16 vCPUs (Intel Xeon).", "r²SCAN single point (16 atoms, 392 k-points, spin-polarised): 1.7 min on 16 vCPUs (Intel Xeon).", "Together these used 88 vCPU-minutes."]}}